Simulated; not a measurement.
{"formula": "CoTi3S6", "space_group": "P-31c", "property": "Bader charges", "method": {"name": "r²SCAN, with Bader's analysis of the density", "program": "our DFT code", "known_error": "In our tests on over 100 crystals, our DFT code's and VASP's mean charges of an element differed by 0.01 e in the median, and by about 0.3 e at most, in perchlorates, where our DFT code's match a calculation with all the electrons."}, "notes": ["A Bader charge is not an oxidation state: in a salt it's usually smaller, and in an alloy it also counts how the atoms share the space.", "Our own script averages the atoms' charges, and gives any maximum of the density on a bond between two like atoms of a non-metal or metalloid to those atoms.", "Electrons between the atoms, as in an electride, count as an atom's unless the density has a maximum there.", "The remaining notes are on the crystal's structure and ground state.", "Without a U, r²SCAN can turn an insulating sulfide or selenide with moments into a metal, as r²SCAN did GaV₄S₈ in our tests, though most such metals had no gap in HSE06 either.", "r²SCAN can give a metal moments that are too large, or that the real one lacks, and can choose the wrong order."], "caution": "The crystal's structure or ground state is in some doubt; see the notes after the results.", "values": {"mean_charges_e": {"Co": 0.8, "Ti": 1.78, "S": -1.02}, "mean_basin_volumes_Å3": {"Co": 10.4, "Ti": 8.9, "S": 22.4}}, "structure": {"cell": {"a": 5.902, "c": 11.38}, "sites": [["Co", "2c", "1/3", "2/3", 0.25], ["Ti", "2b", 0, 0, 0], ["Ti", "4f", "1/3", "2/3", 0.5034], ["S", "12i", 0.0038, 0.3351, 0.1262]], "relaxed_in": "r²SCAN", "starting_structure": "a calculated one from the Open Quantum Materials Database"}, "ground_state": {"method": "r²SCAN", "program": "our DFT code", "energy_above_hull_meV_per_atom": 0, "magnetic_order": "antiferromagnetic", "kind_of_order_is_decided_in_this_method": false}, "notes_on_the_results": {"notes": ["The remaining notes are on the crystal's structure and ground state.", "The magnetic order is undecided, since the lowest states are too close to rank with confidence."]}, "run_times": {"this_property": ["Our DFT code, r²SCAN single point with Bader charges (40 atoms, 162 k-points, spin-polarised): 4.0 min on 16 vCPUs (AMD EPYC)."]}}